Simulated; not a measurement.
{"formula": "CuZn(OH)3Cl", "space_group": "P2_1/m", "property": "altermagnetism and spin splitting", "method": {"name": "r²SCAN+U+rVV10 (U = 3 eV on Cu)", "program": "dft", "known_error": "Its classing of a given order agreed with a second analysis for all 137 antiferromagnets in our tests, so it is as sure as the calculated order and structure."}, "notes": ["The remaining notes are on the crystal's structure and ground state.", "In our tests on ten oxides and oxychlorides of divalent Cu, the gap in r²SCAN with a U missed measured ones by 0.4 eV on average, and was from 1.0 too narrow to 0.4 too wide.", "r²SCAN+U+rVV10 can choose the wrong magnetic order, or give one to a crystal that really has none."], "values": {"is_altermagnet": false, "largest_spin_moment_within_a_sphere_μB": 0.72, "best_other_order_less_best_altermagnet_meV_per_magnetic_atom": -0.8}, "structure": {"cell": {"a": 5.466, "b": 6.338, "c": 5.64, "beta": 91.39}, "sites": [["Cu", "2a", 0, 0, 0], ["Zn", "2e", 0.4888, 0.25, 0.023], ["O", "2e", 0.1381, 0.25, 0.8446], ["O", "4f", 0.3218, 0.5165, 0.1568], ["H", "2e", 0.0994, 0.25, 0.6759], ["H", "4f", 0.3086, 0.5462, 0.3248], ["Cl", "2e", 0.8031, 0.25, 0.3544]], "relaxed_in": "r²SCAN+U+rVV10 (U = 3 eV on Cu)", "starting_structure": "a calculated one from the Materials Project"}, "ground_state": {"method": "r²SCAN+U+rVV10", "program": "dft", "energy_above_hull_meV_per_atom": 1, "magnetic_order": "antiferromagnetic"}, "notes_on_the_results": {"notes": ["In the calculated order, spins are parallel out to 3.17 Å, and opposed in all of the Cu–Cu pairs at 5.47 Å and in none at 5.64 Å. The real crystal's pattern can be another.", "It isn't an altermagnet, since a translation takes one spin's atoms to the other's, which makes the two spins' bands the same at every k-point. Of the orders that were searched, the best altermagnet lies 0.8 meV per Cu higher. That compares the best order of each sort on the structure and k-points of the search's rougher runs, and so leaves out what each gains by relaxing."]}}